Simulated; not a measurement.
{"formula": "Pb4La2O7", "space_group": "P-1", "property": "refractive index and optical absorption", "method": {"name": "r²SCAN+rVV10 by independent particles, moved to HSE06's gap, without excitons, local fields, phonons or spin–orbit coupling", "program": "dft", "known_error": "In our tests on 54 crystals with direct gaps over 1.2 eV, it missed the refractive index measured below the gap by 3% on average, while Abbe numbers were about a quarter too high, and absorption near the edge was often only half the measured."}, "notes": ["Local fields would lower the index and the absorption most for light polarised perpendicular to its layers. In our tests on four layered semiconductors, that index less the one within the layers was 0.2 to 0.6 too high, so a large birefringence may be half the real one, and a small one many times too small or of the wrong sign. If p, d or f levels of Pb form a band edge, spin–orbit coupling mixes them, which can brighten a weak or forbidden transition, though not one that parity forbids, and can shrink the spread between polarisations. r²SCAN+rVV10 misplaces the f levels of La, so the transitions from or to them are unreliable.", "The onsets share the error of HSE06's gap. In our tests on 150 semiconductors to which it gave 1 to 4 eV, HSE06 missed the measured gap by 0.3 eV on average, and was up to about 1 eV too narrow in ionic ones.", "Coordinates of k are in the reciprocal axes of the conventional cell.", "The remaining notes are on the crystal's structure and ground state.", "The gap in r²SCAN+rVV10 is typically 20 to 30% too narrow, by our tests."], "caution": "Some of these results are doubtful; see the notes after them.", "values": {"refractive_index_at_long_wavelengths": 2.26, "electronic_permittivity": 5.1, "refractive_index_at_589_nm": 2.38, "refractive_index_at_589_nm_by_polarisation": {"at 11° from c": 2.33, "at 33° from a": 2.38, "at 58° from b": 2.42}, "birefringence_at_long_wavelengths": 0.058, "birefringence_at_589_nm": 0.09, "abbe_number": 13, "onset_of_direct_absorption_at_1_per_μm_eV": 3.27, "onset_above_band_gap_eV": 0.14, "onset_of_direct_absorption_at_10_per_μm_eV": 3.56, "direct_absorption_at_589_nm_per_μm": 0, "efficiency_of_an_ideal_solar_cell_0.5_μm_thick_by_direct_absorption_percent": 2.3}, "structure": {"cell": {"a": 7.681, "b": 7.69, "c": 10.159, "alpha": 72.51, "beta": 84.32, "gamma": 62.06}, "sites": [["Pb", "2i", 0.1349, 0.0562, 0.1614], ["Pb", "2i", 0.1709, 0.5573, 0.1882], ["Pb", "2i", 0.3155, 0.3972, 0.846], ["Pb", "2i", 0.351, 0.9262, 0.8129], ["La", "2i", 0.0016, 0.2623, 0.4675], ["La", "2i", 0.4898, 0.7623, 0.4658], ["O", "2i", 0.0372, 0.3507, 0.2051], ["O", "2i", 0.1334, 0.9408, 0.3862], ["O", "2i", 0.1436, 0.2431, 0.8048], ["O", "2i", 0.1873, 0.463, 0.4138], ["O", "2i", 0.3336, 0.0221, 0.5878], ["O", "2i", 0.3522, 0.5415, 0.6286], ["O", "2i", 0.454, 0.9278, 0.2037]], "relaxed_in": "r²SCAN+rVV10", "starting_structure": "a measured one from the Crystallography Open Database"}, "ground_state": {"method": "r²SCAN+rVV10", "program": "dft", "energy_above_hull_meV_per_atom": 0, "magnetic_order": "none"}, "notes_on_the_results": {"notes": ["Every transition is moved up by 0.52 eV, which makes the least direct gap 3.18 eV, as in HSE06. The band gap in HSE06 is 3.13 eV, and without phonons nothing is absorbed between the two.", "The transition across r²SCAN+rVV10's least direct gap, at the zone-boundary point k = (0, 0, 0.5), is forbidden or nearly so: its Kane energy 2|p|²/m is under 0.01 eV. The first transition at that point whose mean Kane energy is 1 eV or more lies 0.68 eV higher.", "Some polarisation reaches 1 per μm at 3.24 eV, and at 3.39 eV all of them do, a spread of 0.15 eV. The first polarisation lies at 55° from b and the last at 45° from b, 89° apart.", "Up to 10 eV, the mean ε₂, smoothed by 0.1 eV, has a peak of 6.6 at 5.5 eV.", "Sunlight (AM1.5G) offers 1.3 mA/cm² above the band gap of 3.13 eV, of which a film 500 nm thick on a mirror, with no reflection at its front, absorbs 0.9. With only the radiative loss of a perfect absorber with that gap, a film's efficiency would be 2.3%.", "Spin–orbit coupling, which is left out, narrows the least direct gap by 0.11 eV, and may move the onsets by as much."]}, "run_times": {"this_property": ["HSE06 single point with band energies (26 atoms, 18 k-points, bands at 8 k-points): 32 s on 32 vCPUs (AMD EPYC).", "r²SCAN+rVV10 single point with independent-particle optics (26 atoms, 48 k-points, 266 bands, k·p interpolation between the k-points): 75 s on 16 vCPUs (AMD EPYC).", "r²SCAN+rVV10 single point with independent-particle optics (26 atoms, 48 k-points, 1 k-point for the optics, 95 empty bands): 37 s on 16 vCPUs (AMD EPYC).", "Together these used 47 vCPU-minutes."]}}